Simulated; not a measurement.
{"formula": "NaSeO2", "space_group": "P2/c", "property": "spin–orbit splittings at the band edges", "method": {"name": "r²SCAN with spin–orbit coupling", "program": "dft", "known_error": "In our tests on 11 semiconductors with no atom heavier than tellurium, r²SCAN's split-off energies were typically 5% under the measured ones (in Carrier and Wei, arXiv:cond-mat/0403409), while its gaps are usually too narrow, and its spin splittings have had only one test against measurement (Sakano et al., arXiv:1205.3005)."}, "notes": ["The bands, and so the gap, were made self-consistent with spin–orbit coupling, with no atom moved.", "The crystal has an inversion, which with time reversal keeps every level twofold, so no band's spins are split.", "Coordinates of k are in the reciprocal axes of the conventional cell.", "The remaining notes are on the crystal's structure and ground state.", "The gap in r²SCAN+rVV10 is typically 20 to 30% too narrow, by our tests."], "values": {"r²SCAN_gap_without_the_coupling_eV": 2.07, "r²SCAN_gap_with_the_coupling_eV": 2.07, "valence_top_at": "zone-boundary point k = (0.5, 0.5, 0)", "conduction_bottom_at": "near k = (0.5, 0.38, 0)", "valence_spin_splitting_meV": 0, "valence_spin_splitting_coefficient_α_eV_Å": 0, "conduction_spin_splitting_meV": 0, "conduction_spin_splitting_coefficient_α_eV_Å": 0}, "structure": {"cell": {"a": 6.47, "b": 6.564, "c": 6.695, "beta": 120.98}, "sites": [["Na", "4g", 0.2444, 0.1198, 0.0124], ["Se", "4g", 0.2875, 0.3701, 0.5537], ["O", "4g", 0.1643, 0.1902, 0.6391], ["O", "4g", 0.3765, 0.2429, 0.3928]], "relaxed_in": "r²SCAN+rVV10", "starting_structure": "a calculated one from the Alexandria database"}, "ground_state": {"method": "r²SCAN+rVV10", "program": "dft", "energy_above_hull_meV_per_atom": 43, "magnetic_order": "none"}, "notes_on_the_results": {"notes": ["Without the coupling, neither edge is a threefold level that lies clear of the other bands, so no split-off energy is given."]}, "run_times": {"this_property": ["r²SCAN single point (16 atoms, 36 k-points): 18 s on 4 vCPUs (Intel Xeon).", "r²SCAN single point (16 atoms, 180 k-points): 16 s on 16 vCPUs (Intel Xeon).", "r²SCAN single point with band energies (16 atoms, 36 k-points, bands at 111 k-points): 19 s on 16 vCPUs (Intel Xeon).", "r²SCAN single point with band energies (16 atoms, 36 k-points, bands at 16 k-points): 17 s on 4 vCPUs (Intel Xeon).", "r²SCAN+SOC single point with band energies (16 atoms, 36 k-points, with a search for the band edges over many further k-points): 11 s on 16 vCPUs (Intel Xeon).", "Together these used 15 vCPU-minutes."]}}